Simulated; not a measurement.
{"formula": "C10H8CdCl2I2N2", "space_group": "P2_1/c", "property": "band gap under pressure", "method": {"name": "r²SCAN+rVV10, from cells of slightly less and more volume with the shape and atoms relaxed, at 0 K", "program": "dft", "known_error": "In our tests of r²SCAN on nine mostly stiff crystals without moments, the gap's dE/d ln V was on average 1.0 eV from the measured one and its dE/dP 7 meV per GPa, though a soft crystal's error per GPa can be many times that."}, "notes": ["Its molecules, chains or layers are only weakly bound to one another, so the modulus, and any slope per GPa, is rough.", "The slopes leave out spin–orbit coupling, which can change them.", "The remaining notes are on the crystal's structure and ground state.", "The gap in r²SCAN+rVV10 is typically 20 to 30% too narrow, by our tests."], "caution": "Some of these results are doubtful; see the notes after them.", "values": {"gap_slope_with_pressure_meV_per_GPa": 15.8, "gap_slope_with_log_volume_eV": -0.14, "least_direct_gap_slope_with_log_volume_eV": 0.79, "hydrostatic_bulk_modulus_GPa": 8.9}, "structure": {"cell": {"a": 4.112, "b": 15.01, "c": 11.999, "beta": 92.63}, "sites": [["N", "4e", 0.0082, 0.1587, 0.0443], ["H", "4e", -0.0307, 0.0894, 0.6127], ["H", "4e", 0.2345, 0.7032, 0.7555], ["H", "4e", 0.1952, 0.636, 0.3044], ["H", "4e", 0.2166, 0.1943, 0.897], ["Cd", "2a", 0, 0, 0], ["C", "4e", 0.1304, 0.7235, 0.8328], ["C", "4e", -0.0187, 0.16, 0.5942], ["C", "4e", 0.1108, 0.687, 0.36], ["C", "4e", 0.118, 0.2191, 0.9734], ["C", "4e", 0.1108, 0.1903, 0.4964], ["I", "4e", 0.5112, 0.5314, 0.6739], ["Cl", "4e", 0.2648, 0.1162, 0.4016]], "relaxed_in": "r²SCAN+rVV10", "starting_structure": "a measured one from the Crystallography Open Database"}, "ground_state": {"method": "r²SCAN+rVV10", "program": "dft", "energy_above_hull_meV_per_atom": 305, "band_gap_eV": 2.81, "band_gap_with_spin_orbit_eV": 2.71, "magnetic_order": "none"}, "notes_on_the_results": {"notes": ["With 2% less and more volume (steps of 0.02 in ln V), and the shape and atoms relaxed, the pressure changes by +0.19 and −0.17 GPa, which is a bulk modulus of 8.9 GPa. Each 1% of volume changes a by 0.12%, b by −0.14% and c by 0.99%, and the angles too.", "The r²SCAN+rVV10 gap changes by +2 meV when squeezed and by −4 meV when stretched, so dE/d ln V is −0.14 eV and dE/dP is 15.8 meV per GPa.", "The least direct gap changes by −14 meV when squeezed and by +17 meV when stretched, so its dE/d ln V is 0.79 eV and its dE/dP is −89.2 meV per GPa.", "A slope of under 1 eV in the volume is within the method's error, so even its sign is unsure.", "The remaining notes are on the crystal's structure and ground state.", "Its cell's c ends 8% shorter than in the measured structure from which it began. The calculation leaves out thermal and zero-point expansion."]}, "run_times": {"this_property": ["r²SCAN+rVV10 relaxation in a fixed cell, 9 runs (50 atoms, 56 k-points): from 18 s (1 step) to 93 s (8 steps) on 16 vCPUs (AMD EPYC), summing to 8.9 min.", "r²SCAN+rVV10 single point with band energies, 3 runs (50 atoms, 12 k-points, bands at 45 k-points): 16 to 27 s each on 16 vCPUs (AMD EPYC), summing to 68 s.", "Together these used 2.7 vCPU-hours."]}}